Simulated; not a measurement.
{"formula": "SrMnAgP", "space_group": "P4/nmm", "property": "relaxed structure and formation energy", "method": {"name": "r²SCAN", "program": "dft", "known_error": "On magnetic metals in our tests, it missed measured formation enthalpies by 0.08 eV per atom and volumes by 2% on average. Its competing phases and elements may have used any of our builds. Put on one zero, their energies agreed within 0.13 meV per atom in nine of ten, but about one magnetic run in fifty ended in another state."}, "notes": ["A learned potential took the relaxation's first steps, and DFT finished it. No distortion of lower symmetry was looked for, except any that an order of spins or orbitals brings, so the crystal may be unstable against one.", "The hull is built from a list of measured and predicted phases of these elements, in the same method. Most of those were relaxed by a learned potential and then loosely by DFT, which in a few left the potential's cell as it was.", "In our tests the cohesive energies of 22 transition metals missed by 0.4 eV per atom on average, and a compound carries its elements' errors in proportion.", "The states at the Fermi level are averaged over about 0.1 eV.", "Our list of phases has no other structure of this formula, so none was compared.", "r²SCAN can give a metal moments that are too large, or that the real one lacks, and can choose the wrong order."], "structure": {"origin_choice": 2, "cell": {"a": 3.939, "c": 11.375}, "sites": [["Sr", "2c", 0.25, 0.25, 0.2609], ["Mn", "2a", 0.75, 0.25, 0], ["Ag", "2b", 0.75, 0.25, 0.5], ["P", "2c", 0.25, 0.25, 0.8747]], "relaxed_in": "r²SCAN", "before_relaxation": {"source": "a calculated one from the Alexandria database", "space_group": "P4/nmm", "origin_choice": 2, "cell": {"a": 3.822, "c": 11.399}, "sites": [["Sr", "2c", 0.25, 0.25, 0.2503], ["Mn", "2a", 0.75, 0.25, 0], ["Ag", "2b", 0.75, 0.25, 0.5], ["P", "2c", 0.25, 0.25, 0.886]]}}, "values": {"formation_energy_eV_per_atom": -0.677, "energy_above_hull_meV_per_atom": 67, "cohesive_energy_eV_per_atom": 3.5, "band_gap_eV": 0.0, "states_at_fermi_level_per_eV_per_atom": 0.36, "unenhanced_sommerfeld_coefficient_mJ_per_K2_per_mol_of_atoms": 0.84, "density_g_per_cm3": 5.3, "volume_Å3_per_atom": 22.06, "magnetic_order": "antiferromagnetic", "kind_of_order_is_decided_in_this_method": true, "net_moment_μB_per_formula_unit": 0.0, "dimensions_of_bonding": 3, "is_polar": false, "nearest_neighbours_Å": {"Mn–P": 2.43, "Ag–Ag": 2.79, "Sr–P": 3.18}, "neighbours": {"Sr": "4 P at 3.18 Å and 4 Ag at 3.36 Å", "Mn": "4 P at 2.43 Å and 4 Mn at 2.79 Å [MnP₄ tetrahedron]", "Ag": "4 Ag at 2.79 Å and 4 Sr at 3.36 Å", "P": "4 Mn at 2.43 Å and 4 Sr at 3.18 Å [PMn₄Sr₄ square antiprism]"}, "shortest_distances_of_other_pairs_Å": {"Sr–Mn": 3.56, "Sr–Sr": 3.94}, "lowest_mixture_of_other_formulas": [{"formula": "Sr2MnP2", "space_group": "Ibam", "share_of_atoms": 0.417, "formation_energy_eV_per_atom": -1.17, "structure_is_from": "our own calculations"}, {"formula": "SrAg5", "space_group": "P6/mmm", "share_of_atoms": 0.25, "formation_energy_eV_per_atom": -0.181, "structure_is_from": "the Materials Project"}, {"formula": "SrMn2P2", "space_group": "I4/mmm", "share_of_atoms": 0.208, "formation_energy_eV_per_atom": -0.997, "structure_is_by_analogy": true}, {"formula": "Mn2Ag", "space_group": "I4/mmm", "share_of_atoms": 0.125, "formation_energy_eV_per_atom": -0.03, "structure_is_from": "our own calculations"}], "energy_above_that_mixture_meV_per_atom": 67}, "notes_on_the_results": {"notes": ["Through its 4 P, Sr shares edges with 4 Sr and 4 Mn, and corners with 4 Sr (Sr–P–Sr 122°) and 8 Mn. Through its 4 P, Mn shares edges with 4 Sr and 4 Mn, and corners with 8 Sr and 4 Mn (Mn–P–Mn 108°). That count leaves out Ag.", "The formation energy is relative to fcc Sr (ferromagnetic in r²SCAN, unlike the real metal; the moments lower that metal by about 8 meV per Sr atom), antiferromagnetic δ-Mn (lower in r²SCAN than its usual form), fcc Ag and black P (measured enthalpies usually start from red P or else from white P, which lies higher)."]}, "run_times": {"relaxation_and_ground_state": ["The learned potential PET-OMat, first guess at the structure, which DFT may not use (8 atoms): 8 s on 4 vCPUs (AMD EPYC).", "r²SCAN single point, 25 runs: from 5 s (8 atoms, 243 k-points, light settings) to 29 s (16 atoms, 98 k-points, spin-polarised, light settings) on 4 vCPUs (AMD EPYC), summing to 6.4 min.", "r²SCAN single point, 14 runs (spin-polarised): from 10 s (16 atoms, 100 k-points, light settings) to 44 s (32 atoms, 64 k-points, light settings) on 16 vCPUs (AMD EPYC), summing to 4.6 min.", "r²SCAN relaxation, 5 runs (spin-polarised): from 11 s (8 atoms, 256 k-points, 6 steps) to 3.9 min (32 atoms, 80 k-points, 8 steps) on 16 vCPUs (AMD EPYC), summing to 5.0 min.", "r²SCAN single point with band energies (8 atoms, 648 k-points, bands at 126 k-points, spin-polarised): 28 s on 16 vCPUs (AMD EPYC).", "Together these used 3.1 vCPU-hours."]}}